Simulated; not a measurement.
{"formula": "Y3AlO6", "space_group": "Cmc2_1", "property": "large polarons", "method": {"name": "r²SCAN, by Fröhlich's model and Feynman's solution of it, from the band masses, the Born charges and the vibrations at Γ", "program": "dft", "known_error": "In our tests on six simple semiconductors and halides, the electrons' coupling lay within 20% of the value that follows from measurements in five (listed by Devreese, arXiv:cond-mat/0004497) and was half of it in CuCl (whose measured phonon we took from memory), and holes, edges of d or f bands and compounds of Pb, Bi or Po weren't tested."}, "notes": ["Masses are in electron masses, at the polar phonons' energy from each band edge, and α is the Fröhlich coupling. The model leaves out short-range forces, which can trap a carrier whatever its α.", "Here k is in the reciprocal vectors of the cell that is given.", "The remaining notes are on the crystal's structure and ground state.", "The gap in r²SCAN is typically 20 to 30% too narrow, by our tests."], "caution": "The crystal's structure or ground state is in some doubt; see the notes after the results.", "structure": {"cell": {"a": 8.818, "b": 11.051, "c": 5.355}, "sites": [["Y", "4a", 0, 0.1032, 0], ["Y", "8b", 0.1927, 0.3941, 0.0447], ["Al", "4a", 0, 0.3056, 0.5813], ["O", "4a", 0, 0.2864, 0.2539], ["O", "4a", 0, 0.4548, 0.7065], ["O", "8b", 0.153, 0.238, 0.7453], ["O", "8b", 0.1605, 0.0157, 0.2738]], "relaxed_in": "r²SCAN", "starting_structure": "a calculated one from the Materials Project"}, "values": {"electron_frohlich_coupling": 2.33, "electron_polaron_binding_meV": 168, "electron_polaron_mass_m_e": 1.6, "hole_frohlich_coupling": 4.81, "hole_polaron_binding_meV": 358, "hole_polaron_mass_m_e": null, "mean_longitudinal_polar_phonon_meV": 69}, "ground_state": {"method": "r²SCAN", "program": "dft", "energy_above_hull_meV_per_atom": 15, "magnetic_order": "none"}, "notes_on_the_results": {"notes": ["ε∞ is 3.68 and ε₀ is 13.2, and 1/ε∞ − 1/ε₀, as a mean over directions, is 0.196. The longitudinal polar modes that screen most lie between 38 and 97 meV.", "Electrons, at Γ: the conductivity mass is 0.96, and α uses ⟨√m⟩² = 0.70. Summed over the polar modes, α is 2.33, and with a mean phonon of 70 meV the length √(ħ/2mω) is 8.8 Å. The polaron is bound by 168 meV, and its mass is 1.6. Another valley at a point near k = (0, 0, 0.3), 0.09 eV further from the gap, is left out.", "Holes, at the zone-boundary point k = (0, 1, 0): the conductivity mass is 2.1, and α uses ⟨√m⟩² = 3.0. Summed over the polar modes, α is 4.81, and with a mean phonon of 69 meV the length √(ħ/2mω) is 4.3 Å. The polaron is bound by 358 meV, and its mass is 15. With the band's anisotropy, the coupling adds to the polaron's mass, to first order, as α = 7.53 would in a round band. By direction and band, the masses run from about 0.69 to 14 or more, so one mass stands for them only roughly. The polaron's mass counts as no value, since at so strong a coupling it rises steeply with any error in α, and the carrier may trap itself. Many carriers would lie further from the edge than the band was followed, so the conductivity mass and the polaron's mass are rough.", "Each band within 0.12 eV of an edge is calculated out to 0.4 Å⁻¹ from it, and interpolated smoothly between the calculated directions. The conductivity mass is from the carriers' mean squared speed in those bands, by Boltzmann's weights. Their kT is set to two fifths of the phonons' energy, so that a parabolic band's current would be carried at that energy.", "For the coupling and the range of masses, a band is taken as a parabola in each direction, which understates α and the polaron's mass where it flattens further out. Where it doesn't reach the phonons' energy, the parabola is fitted where it comes nearest to that, and is rough. In the coupling, a split-off band counts by its Boltzmann factor at 300 K, or is left out if it's over 0.04 eV away and flat in some direction. A polaron's mass is the conductivity mass times the factor that Feynman's whole solution gives for the ellipsoid that best fits its band.", "The remaining notes are on the crystal's structure and ground state.", "Learned potentials relaxed some other structures of this formula and put them higher, and DFT didn't calculate them, so one may still be lower."]}, "run_times": {"this_property": ["r²SCAN DFPT Γ-point phonons, permittivity and Born charges with their ground state (20 atoms, 48 k-points, further k-points of its own for the field's response): 39 s on 16 vCPUs (AMD EPYC).", "r²SCAN single point with band energies, 2 runs (20 atoms, 48 k-points, bands at 56 k-points): 9 to 11 s each on 16 vCPUs (AMD EPYC).", "r²SCAN single point with band energies, 4 runs (20 atoms, 48 k-points): from 11 s to 24 s (both of those: bands at 7 k-points) on 4 vCPUs, summing to 64 s.", "Together these used 20 vCPU-minutes."]}}